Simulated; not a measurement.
{"formula": "Li2Mn3SbO8", "space_group": "P-1", "property": "orbital make-up of the electronic states", "method": {"name": "r²SCAN+U (U = 1.7 eV on Mn), with Löwdin's projections of the states", "program": "our DFT code", "known_error": "In our tests on eleven compounds of Cr to Ni, VASP's U, which acts on other orbitals than our DFT code's, gave the d states 1 to 9 points more of the valence edge, in one made the lowest empty state another band's, and moved the d states' centre up by up to 0.4 eV and the anion's p down by up to 0.6 in the five where those were compared, while another choice of orbitals often changes a share by 10 to 60% of itself."}, "notes": ["Our DFT code projects the states on free atoms' orbitals, made orthogonal by Löwdin's method, and our own script averages over energy, so counts and shares are approximate.", "A shell's centre is the mean energy of the middle 80% of its filled states, over all its element's atoms, and its marks are the means around their 10% and 90% points. Its count includes its share of the bonds, so a formally empty shell has one too.", "What a shell has below the lowest energy that is counted, as in the 2s bands of N, O and F, is left out, so its count can be short.", "Energies are from the valence-band top, and states are counted down to −12 eV, or −17 for Sb 5s. A shell may have gaps between its marks, so its centre is a mean and needn't be a level. Weight in a distant band can pull a mark far out, and the centre too.", "The U lowers the filled states of the shell that it acts on and raises the empty ones, so these figures depend on its size.", "The shares of the highest filled and the lowest empty state are means over any states that are degenerate with them. Those within 0.3 eV can differ, since a flatter band nearby can outweigh that state.", "The rest of the states lies in shells that aren't named, such as most elements' outer s, or in no orbital, as between the atoms. Most metals' empty p shells aren't projected on, so their neighbours' counts and shares take in part of that weight.", "These states are calculated without spin–orbit coupling, which would split Sb 5p.", "The remaining notes are on the crystal's structure and ground state.", "In our tests on oxides, the gap in r²SCAN with a U missed measured ones by 0.5 eV on average, and was about as often too wide as too narrow.", "r²SCAN+U can choose the wrong magnetic order, or give one to a crystal that really has none."], "caution": "The crystal's structure or ground state is in some doubt; see the notes after the results.", "values": {"filled_shells": {"Mn 3d": {"electrons_per_atom": 4.9, "centre_eV": -4.09, "lower_mark_eV": -6.3, "upper_mark_eV": -1.5}, "Sb 5s": {"electrons_per_atom": 0.7, "centre_eV": -8.95, "lower_mark_eV": -9.2, "upper_mark_eV": -7.4}, "Sb 5p": {"electrons_per_atom": 1.1, "centre_eV": -5.88, "lower_mark_eV": -6.6, "upper_mark_eV": -3.6}, "O 2p": {"electrons_per_atom": 5.1, "centre_eV": -3.84, "lower_mark_eV": -6.3, "upper_mark_eV": -1.9}}, "shares_within_0.3_eV_of_the_valence_band_top_percent": {"O 2p": 57, "Mn 3d": 39, "the rest": 3}, "shares_within_0.3_eV_of_the_conduction_band_bottom_percent": {"Mn 3d": 54, "O 2p": 38, "the rest": 7}, "shares_of_the_highest_filled_state_percent": {"O 2p": 61, "Mn 3d": 36, "the rest": 2}, "shares_of_the_lowest_empty_state_percent": {"Mn 3d": 55, "O 2p": 36, "Sb 5p": 1, "the rest": 8}, "other_spins_edge_below_the_valence_band_top_eV": 0.27, "other_spins_edge_above_the_conduction_band_bottom_eV": 0.03, "top_and_bottom_have_opposite_spins": false}, "structure": {"cell": {"a": 6.059, "b": 5.927, "c": 10.351, "alpha": 88.36, "beta": 72.46, "gamma": 61.46}, "sites": [["Li", "2i", 0.3979, 0.0421, 0.6837], ["Li", "2i", 0.3954, 0.5545, 0.1866], ["Mn", "1a", 0, 0, 0], ["Mn", "1b", 0, 0, 0.5], ["Mn", "1c", 0, 0.5, 0], ["Mn", "1g", 0, 0.5, 0.5], ["Mn", "2i", -0.0021, 0.2531, 0.2478], ["Sb", "1d", 0.5, 0, 0], ["Sb", "1h", 0.5, 0.5, 0.5], ["O", "2i", 0.1875, 0.6537, 0.8859], ["O", "2i", 0.1801, 0.1701, 0.3842], ["O", "2i", 0.2605, 0.8265, 0.6316], ["O", "2i", 0.2494, 0.1059, 0.891], ["O", "2i", 0.2409, 0.3519, 0.1174], ["O", "2i", 0.2556, 0.3717, 0.6003], ["O", "2i", 0.2569, 0.6625, 0.3902], ["O", "2i", 0.2721, 0.8805, 0.1182]], "relaxed_in": "r²SCAN+U (U = 1.7 eV on Mn)", "starting_structure": "a calculated one from the Materials Project"}, "ground_state": {"method": "r²SCAN+U", "program": "our DFT code", "energy_above_hull_meV_per_atom": 24, "magnetic_order": "ferrimagnetic", "kind_of_order_is_decided_in_this_method": false}, "notes_on_the_results": {"notes": ["The remaining notes are on the crystal's structure and ground state.", "The crystal lies 24 meV per atom above another structure of this formula, one from the Materials Project in space group P31c.", "The magnetic order is undecided, since the lowest states are too close to rank with confidence.", "The electrons with a U may settle in several states, and this is the lowest that a search found in this cell."]}, "run_times": {"this_property": ["Our DFT code, r²SCAN+U single point with density of states (28 atoms, 75 k-points, 726-point k-mesh for the density of states, spin-polarised): 1.9 min on 16 vCPUs (AMD EPYC)."]}}